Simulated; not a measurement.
{"formula": "LaZr2Rh2", "space_group": "I4/mmm", "property": "optical response and colour of a metal", "method": {"name": "r²SCAN", "program": "dft", "known_error": "In our tests on 21 metals, its reflectance near 633 nm missed the measured one by 4 percentage points in the median, but by 19 to 28 in copper, TiN and AuAl₂, and in an earlier test by 38 in VN."}, "notes": ["The spectrum is that of independent particles, without local fields or spin–orbit coupling. The free electrons' damping isn't calculated, but taken as 0.1 eV. The transitions between bands are smeared by 0.1 eV, and their lifetimes, which would smooth peaks and dips, are left out.", "A reflectance is a flat surface's at normal incidence, and the colour is that of its mirror reflection in daylight. They and ε are means over polarisations. The film is free-standing and has that mean ε, and the sunlight is AM1.5G. The sphere is far smaller than the wavelength, and a value for a range is a mean over photon energy.", "r²SCAN misplaces the f levels of La, so the transitions from or to them are unreliable.", "The lowest plasmon is taken as the first energy at which ε₁ rises through zero with an ε₂ under 2, or under 5 if that zero is sharp. The strongest peak of energy loss can lie far higher. Over 8 eV ε₁ often grazes zero, so the plasmon can be many eV wide, and another zero could have counted. Its energy hasn't been tested against measurement."], "structure": {"cell": {"a": 4.569, "c": 10.866}, "sites": [["La", "2a", 0, 0, 0], ["Zr", "4d", 0, 0.5, 0.25], ["Rh", "4e", 0, 0, 0.3777]], "relaxed_in": "r²SCAN", "starting_structure": "a calculated one from the Alexandria database"}, "values": {"unscreened_plasma_energy_of_free_electrons_eV": 3.47, "least_unscreened_plasma_energy_over_polarisations_eV": 2.79, "polarisation_of_plasmon_and_onset": "across c", "lowest_plasmon_eV": 12.25, "interband_onset_eV": null, "reflectance_percent": {"450 nm": 49, "550 nm": 51, "633 nm": 53, "650 nm": 53}, "permittivity_at_633_nm": {"ε1": 0.43, "ε2": 22}, "interband_ε2": {"0.5 eV": 54, "0.75 eV": 31, "1 eV": 25, "1.25 eV": 26, "1.5 eV": 25, "2 eV": 21, "3 eV": 15, "5 eV": 11}, "colour_CIELAB": {"L*": 77, "a*": 1, "b*": 3, "C*": 3}, "sunlight_absorbed_by_an_opaque_piece_percent": 45, "daylight_through_a_10_nm_film_percent": 25, "width_of_hyperbolic_range_eV": 0.0, "absorption_of_a_small_sphere_in_water_um2_per_um3": {"400 to 700 nm": 14, "700 to 1350 nm": 5.7}, "mean_interband_ε2_from_800_to_2500_nm": 29}, "ground_state": {"method": "r²SCAN", "program": "dft", "energy_above_hull_meV_per_atom": 52, "magnetic_order": "none"}, "notes_on_the_results": {"notes": ["The free electrons' plasma energy is 3.47 eV (3.8 across c and 2.8 along c). The plasmon is given for light polarised across c, where the crystal conducts best. That polarisation's ε₁ first rises through zero at 1.20 eV, but with an ε₂ of 21 that is too damped to count as a plasmon. The lowest zero that is sharp, or has little loss, is the plasmon at 12.25 eV.", "For light polarised across c, the ε₂ of the transitions between bands is already over 1 at 0.3 eV, the lowest energy that is looked at, so no onset is given. A clear window, in which it stays under 1 just above the plasmon, is looked for only where the plasmon lies under 5 eV.", "At 633 nm, by axis, ε is 3.6 + 16i across c and −5.9 + 33i along c. Depending on the polarisation, it reflects 47% across c and 65% along c, a contrast of 18 points.", "The absorption of a small sphere of it in water has no strong, clear peak between 0.5 and 5 eV, but rises to 49 μm² per μm³ by 5 eV. The sphere's plasmon needs ε₁ near −3.5 and a small ε₂.", "From 1.81 eV to 3.07 eV, ε₁ is negative for one polarisation and positive for another, and that is the widest of several such stretches. But to count as hyperbolic it has to be larger in size than ε₂ in both, and no such range is 0.05 eV wide. Within that stretch it comes nearest at 2.47 eV, where ε is 5.1 + 14i across c and −5.4 + 15i along c."]}, "run_times": {"this_property": ["r²SCAN single point with independent-particle optics (5 atoms, 512 k-points, 101 bands, k·p interpolation between the k-points): 72 s on 4 vCPUs (AMD EPYC)."]}}